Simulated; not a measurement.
{"formula": "Sr3YbI8", "space_group": "Cm", "property": "Bader charges", "method": {"name": "r²SCAN+rVV10, with Bader's analysis of the density", "program": "our DFT code", "known_error": "In our tests on over 100 crystals, our DFT code's and VASP's mean charges of an element differed by 0.01 e in the median, and by about 0.3 e at most, in perchlorates, where our DFT code's match a calculation with all the electrons."}, "notes": ["A Bader charge is not an oxidation state: in a salt it's usually smaller, and in an alloy it also counts how the atoms share the space.", "Our own script averages the atoms' charges, and gives any maximum of the density on a bond between two like atoms of a non-metal or metalloid to those atoms.", "The values leave out spin–orbit coupling.", "The remaining notes are on the crystal's structure and ground state.", "r²SCAN binds trivalent Yb too weakly, by about 0.6 eV for each Yb atom beyond its usual error, and divalent YbCl₂ by 0.4, in our tests against measurement.", "r²SCAN puts ytterbium's filled 4f states too high, so the real gap may be much wider than r²SCAN's.", "With spin–orbit coupling a gap in r²SCAN+rVV10 is usually too narrow, so it needn't be nearer the real one than the gap without."], "caution": "The crystal's structure or ground state is in some doubt; see the notes after the results.", "structure": {"cell": {"a": 12.374, "b": 10.034, "c": 9.372, "beta": 121.16}, "sites": [["Sr", "2a", 0, 0, 0], ["Sr", "4b", 0.04, 0.2611, 0.4983], ["Yb", "2a", 0.4392, 0, 0.8719], ["I", "2a", 0.1644, 0, 0.7922], ["I", "2a", 0.3289, 0, 0.3105], ["I", "2a", 0.6554, 0, 0.7947], ["I", "2a", 0.904, 0, 0.2789], ["I", "4b", 0.0671, 0.3007, 0.1625], ["I", "4b", 0.3561, 0.2729, 0.6637]], "relaxed_in": "r²SCAN+rVV10", "starting_structure": "a calculated one from the Alexandria database"}, "values": {"mean_charges_e": {"Sr": 1.56, "Yb": 1.5, "I": -0.77}, "mean_basin_volumes_Å3": {"Sr": 20.9, "Yb": 18.7, "I": 51.2}}, "ground_state": {"method": "r²SCAN+rVV10", "program": "our DFT code", "energy_above_hull_meV_per_atom": 39, "magnetic_order": "none"}, "notes_on_the_results": {"notes": ["The remaining notes are on the crystal's structure and ground state.", "Started from a learned potential's guess instead, DFT relaxes the crystal into another form, with space group Cm and 40.76 Å³ per atom, which is 19 meV per atom lower, and which the energy above the hull doesn't count."]}, "run_times": {"this_property": ["Our DFT code, r²SCAN+rVV10 single point with Bader charges (12 atoms, 80 k-points): 18 s on 16 vCPUs (AMD EPYC)."]}}